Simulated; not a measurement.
{"property": "capture of carriers at a defect's level", "host": "4H-SiC", "formula": "SiC", "space_group": "P6_3mc", "defect": "S on a site of C next to vanadium (V, which isn't a vacancy) on a site of Si", "symbol": "S_C–V_Si", "level": "(+3/+2)", "lies_on": "the quasi-cubic site of C and the quasi-cubic site of Si", "series": ["Capture at the levels of S_C–V_Si in 4H-SiC", "Capture at the (+3/+2) level of S_C in 4H-SiC, alone and with a neighbouring defect", "Capture at the (+3/+2) level of V_Si in 4H-SiC, alone and with a neighbouring defect"], "method": "Every value is calculated by DFT, and not measured, in our plane-wave PAW DFT code. Each is under its method's name: the screened hybrid HSE06; DD-r²SCAN, which is r²SCAN with a share of 1/ε∞ = 0.151 of unscreened exact exchange; the middle-range hybrid HISS; or plain r²SCAN, whose gap is too narrow. The cell has 160 sites, on r²SCAN's lattice, with a shifted 2×2×2 k-mesh and smooth cutoffs centred on 390 eV (HSE06, DD-r²SCAN, HISS and r²SCAN). Each charge's start came from a search of many sites, shapes and spins in r²SCAN and HSE06, on an earlier build. HSE06 relaxed those starts. To find two states that a downhill path joins, one charge's structure is then given the other charge and relaxed. Each method relaxed both states at those spins, and followed each along the line through the minima, with closed shells kept unpolarised. Lower electronic states were searched for at both minima's structures, and not at the other points. The points take a looser SCF tolerance than the default, which moved a test's energy by under 0.2 meV. Where the carrier leaves its orbital on the defect, the difference of the two curves is extended as a straight line. Levels have Kumagai and Oba's correction (Phys. Rev. B 89, 195205), and count from that method's own band edges. The ions beyond the cell are added, as a second vibration that a point charge displaces, to the relaxation energies, Huang–Rhys factors, light, barriers and cross-sections. Cross-sections follow Alkauskas, Yan and Van de Walle (Phys. Rev. B 90, 075202), on each method's anharmonic curves. All take HSE06's electron–phonon coupling with the bands within 26 meV of the edge, uncorrected for the cell's charge, and a point charge's Sommerfeld factor at HSE06's harmonic mean mass. That analysis is by our own code. There is no spin–orbit coupling, dispersion term, vibrational entropy or narrowing of the gap by vibrations.", "lab_check": {"result": "This kind missed most of the marks that were set before it was compared with measurements. Only its levels passed. The figures are HSE06's, mostly for Si, Ge and GaN, and no gate oxide or silicon nitride was checked.", "levels": "Passed in HSE06 and DD-r²SCAN, and missed in the other two. 55 of 57 were found, and missed by 0.13 eV on average (10% of the gap), and by up to 0.67. DD-r²SCAN's missed by 0.13, HISS's by 0.18 and r²SCAN's by 0.28. Differences within a host missed by 0.14 eV, which is 90% of their mean size, though those over 0.2 eV had the right sign in 93% of pairs. The only three in oxides (Ga₂O₃ and ZnO) were all about 0.4 eV too shallow (34 to 71% of their depth). HSE06's gaps of GaN and AlN are 8% too narrow, and the other hybrids' 5 to 16% too wide. Oxides' gaps may be further off.", "relaxation_energies": "Missed. 20 were too large by 0.17 eV on average (53% of the measured mean), as an offset and not a factor, and the other hybrids' were larger still. In GaN about 0.07 eV of that comes from how the measured ones are defined. Changes within a host were good to 28%, and those over 0.1 eV had the right sign in 96% of pairs. Ten phonon energies were 37% too low, largely as they leave out the ions beyond the cell.", "light": "Missed. All 16 energies were too low, by 0.45 eV on average (17%; DD-r²SCAN's missed by 12% and HISS's by 11%) and by up to 1.3 in ZnO, though changes over 0.2 eV within a host all had the right sign. Ten widths in GaN were within 11% on average, but their order was unreliable.", "cross_sections": "Missed badly. 30 of 44 got a value. The 16 that release under three times their relaxation energy were off by a median factor of 10, and by up to 10⁵. The other 14 were off by a median factor of about 6,000, and by up to 10¹⁰ or more, nearly all too low, as were all 7 at attractive centres.", "barriers": "Missed. The cross-sections' own had a value for only 11, which missed by 0.02 eV on average, or as much as their size. Of the 16 classical barriers on the curves, 8 were under 0.1 eV, and the rest were 0.12 to 2.3 eV. So a high barrier or a small cross-section here doesn't show that the real capture is slow."}, "known_error": "A random sample, of 69 levels of 25 defects, was repeated in HSE06 in a cell about twice as large, at one k-point. In gaps over 2 eV the levels moved by 0.3% of the gap on average, the relaxation energies by 1.5% of their mean and the barriers by 5% of theirs. In narrower gaps those were 1.3%, 7% and 27%, the last mostly in a few cases. Cross-sections typically moved under twofold, but at worst by over 10⁵ (in Ge). By the later, fuller set of those repeats, about one in nine distances between the minima, and one in seven Huang–Rhys factors, moved by 10% or more. Searching 26 crossings in all coordinates changed their barriers by about 20% of their mean, and lowered 5 by over 0.1 eV. In a small cell, VASP's HSE06 repeated 172 sums of the two relaxation energies to 0.3% of their mean in the wider gaps, and to 0.5% in the narrower. In one more it ended in another electronic state, and was 55% higher. A barrier that rests on an extended curve is rough. Searching 61 defects again, with three times the random moves, found a lower state at 7 of their 183 stable charges (4%).", "definitions": "Q is the mass-weighted distance along the straight line from the higher charge's minimum (x = 0) to the lower's (x = 1). A charge's relaxation energy is its energy at the other's structure above its own minimum. Its phonon energy is from the cell's curvature along Q about that minimum, and its Huang–Rhys factor counts the phonons in its relaxation. A barrier on the curves is the least classical energy at which the two states meet, with the carrier at its band's edge. Tunnelling or a crossing off the line can make a real activation energy far lower, and a repulsive centre's field adds to it. Marcus's is (released − λ)²/4λ, for the mean relaxation energy λ, where the two are within twofold. A capture is inverted if it releases more than the final charge's relaxation energy. Light's energies are vertical ones, between the level and that band's edge. They're given where they lie in the gap and both charges keep the carrier on the defect, and don't show that it glows. A width is at half height, for a Gaussian. It takes one vibration along the line for all those in the cell, and so is narrower than they would give wherever soft and stiff ones both take part. A cross-section is for direct capture by many phonons alone, into one final structure, and is the coefficient over √(3kT/m), with the density-of-states mass. It leaves out capture through excited or hydrogen-like states, other vibrations, Auger capture and light, so a real one can be far larger. The carrier is taken to be in its band, though many oxides trap holes by themselves. A host's atom between the sites, with an empty site beside it, has sometimes just swung aside by about 1 Å, with its bonds whole. A small v is a vacancy.", "band_gap_eV": {"HSE06": 3.14, "DD-r²SCAN": 3.5, "HISS": 3.68, "r²SCAN": 2.61}, "level_above_valence_band_eV": {"HSE06": 0.21, "DD-r²SCAN": 0.32, "HISS": 0.13, "r²SCAN": 0.11}, "distance_between_the_minima_u½Å": {"HSE06": 1.2, "DD-r²SCAN": 1.21, "HISS": 1.25, "r²SCAN": 1.15}, "longest_move_of_an_atom_Å": {"HSE06": 0.14, "DD-r²SCAN": 0.14, "HISS": 0.15, "r²SCAN": 0.14}, "part_of_each_relaxation_energy_from_ions_beyond_the_cell_eV": 0.09, "states": [{"charge": 3, "net_spin_μB": 0, "structure_in_HSE06": "One S lies on a 4-fold site of C, with 3 Si at 2.20 Å and 1 V at 2.47 Å. One V lies 0.82 Å from a 4-fold site of Si, with 4 C at 1.89 to 2.18 Å, 1 S at 2.47 Å and 3 Si at 2.58 Å. Those two atoms are 2.47 Å apart.", "relaxation_energy_eV": {"HSE06": 0.45, "DD-r²SCAN": 0.45, "HISS": 0.5, "r²SCAN": 0.4}, "phonon_energy_meV": {"HSE06": 47, "DD-r²SCAN": 47, "HISS": 48, "r²SCAN": 45}, "Huang_Rhys_factor": {"HSE06": 8.5, "DD-r²SCAN": 8.6, "HISS": 9.3, "r²SCAN": 7.6}}, {"charge": 2, "net_spin_μB": 1, "structure_in_HSE06": "One S lies on a 4-fold site of C, with 3 Si at 2.19 to 2.20 Å and 1 V at 2.38 Å. One V lies 0.69 Å from a 4-fold site of Si, with 4 C at 1.88 to 2.33 Å, 1 S at 2.38 Å and 1 Si at 2.61 Å. Those two atoms are 2.38 Å apart.", "relaxation_energy_eV": {"HSE06": 0.45, "DD-r²SCAN": 0.46, "HISS": 0.5, "r²SCAN": 0.41}, "phonon_energy_meV": {"HSE06": 46, "DD-r²SCAN": 46, "HISS": 47, "r²SCAN": 45}, "Huang_Rhys_factor": {"HSE06": 8.6, "DD-r²SCAN": 8.7, "HISS": 9.5, "r²SCAN": 7.8}}], "electron_capture": {"reaction": "S_C–V_Si(+3) + e⁻ → S_C–V_Si(+2)", "centre": "attractive", "energy_released_eV": {"HSE06": 2.93, "DD-r²SCAN": 3.18, "HISS": 3.55, "r²SCAN": 2.5}, "barrier_rests_on_an_extended_curve_in": "HSE06, DD-r²SCAN, HISS and r²SCAN", "barrier_on_the_curves_eV": {"HSE06": "over 2.5", "DD-r²SCAN": "over 2.5", "HISS": "over 2.5", "r²SCAN": "over 2.5"}, "Marcus's_barrier_eV": {"HSE06": "over 2.5", "DD-r²SCAN": "over 2.5", "HISS": "over 2.5", "r²SCAN": "over 2.5"}, "emitted_light_eV": {"HSE06": 2.48, "DD-r²SCAN": 2.73, "HISS": 3.05, "r²SCAN": 2.09}, "its_width_at_0_K_eV": {"HSE06": 0.38, "DD-r²SCAN": 0.39, "HISS": 0.4, "r²SCAN": 0.37}, "doubts_on_the_cross_section": "In HSE06 the capture releases over three times its relaxation energy, where one vibration gives far too little, and other routes usually take over. An attractive centre often captures much faster through its hydrogen-like states.", "direct_multiphonon_cross_section_at_300_K_cm²": {"HSE06": "under 1e-24", "DD-r²SCAN": "under 1e-24", "HISS": "under 1e-24", "r²SCAN": "under 1e-24"}, "in_HSE06": {"coupling_eV_per_u½Å": 0.0088, "coupling_taken_at": "S_C–V_Si(+2)", "Sommerfeld_factor_at_300_K": 28.0}}, "hole_capture": {"reaction": "S_C–V_Si(+2) + h⁺ → S_C–V_Si(+3)", "centre": "repulsive", "energy_released_eV": {"HSE06": 0.21, "DD-r²SCAN": 0.32, "HISS": 0.13, "r²SCAN": 0.11}, "barrier_on_the_curves_eV": {"HSE06": 0.03, "DD-r²SCAN": 0.01, "HISS": 0.07, "r²SCAN": 0.06}, "Marcus's_barrier_eV": {"HSE06": 0.03, "DD-r²SCAN": 0.01, "HISS": 0.07, "r²SCAN": 0.05}, "absorbed_light_that_frees_the_carrier_eV": {"HSE06": 0.66, "DD-r²SCAN": 0.78, "HISS": 0.63, "r²SCAN": 0.51}, "doubts_on_the_cross_section": "The coupling is that of one of several orbitals of nearly the same energy, so the carrier's own may differ. A point charge overstates the repulsion of so heavy or weakly screened a carrier.", "direct_multiphonon_cross_section_at_300_K_cm²": {"HSE06": 2.7e-22, "DD-r²SCAN": 7e-22, "HISS": 6.6e-23, "r²SCAN": 1e-22}, "its_range_among_the_hybrids_in_decades": 1.0, "in_HSE06": {"coupling_eV_per_u½Å": 0.003, "coupling_taken_at": "S_C–V_Si(+3)", "Sommerfeld_factor_at_300_K": 2.2e-05, "coefficient_at_300_K_cm³_per_s": 2.5e-15, "cross_section_cm²": {"150 K": 1e-23, "450 K": 1.2e-21}, "its_activation_energy_near_300_K_eV": 0.11}}, "agreement_between_methods": {"the_level_lies": {"in the gap's lower half": "HSE06, DD-r²SCAN, HISS and r²SCAN"}, "the_lower_barrier_on_the_curves_is": {"the hole's": "HSE06, DD-r²SCAN, HISS and r²SCAN"}, "the_electron's_capture_is": {"inverted": "HSE06, DD-r²SCAN, HISS and r²SCAN"}, "the_hole's_capture_is": {"not inverted": "HSE06, DD-r²SCAN, HISS and r²SCAN"}, "range_of_λ_among_the_hybrids_as_percent_of_its_mean": 10}, "atoms_in_HSE06": {"orbital_that_takes_the_carrier": "By Löwdin's projections at x = 0.5 and one k-point, which can make like atoms differ, it has 74% on V1 (mostly d), and 1% on the half of the atoms that is furthest from the defect.", "bonds_and_near_distances_that_change_most_Å_from_+3_to_+2": ["C4–V1 2.178 → 2.331", "S1–V1 2.471 → 2.377", "Si4–V1 2.583 → 2.670", "Si5–V1 2.583 → 2.670", "C2–V1 1.886 → 1.954", "C1–V1 1.886 → 1.953"], "columns": "atom | place at x = 0, in Å from the defect's middle | move to x = 1, in Å | moments at x = 0 and 1, in μB | Bader charges likewise", "nearest_atoms": ["S1 | 0.00 0.00 1.24 | 0.01 0.00 0.04 | 0.00 0.01 | -1.47 -1.49", "V1 | 0.00 0.00 -1.24 | 0.05 0.03 0.13 | 0.00 0.91 | 1.68 1.63", "C1 | -1.63 0.94 -1.07 | -0.04 0.02 -0.03 | 0.00 0.01 | -2.36 -2.55", "C2 | 0.00 -1.88 -1.07 | 0.00 -0.04 -0.03 | 0.00 0.01 | -2.36 -2.55", "C3 | 1.63 0.94 -1.07 | 0.05 0.03 0.00 | 0.00 -0.03 | -2.36 -2.46", "C4 | 0.00 0.00 -3.41 | -0.01 0.00 -0.02 | 0.00 0.01 | -2.69 -2.76", "Si1 | 0.00 2.00 2.16 | 0.00 0.01 0.00 | 0.00 0.00 | 2.84 2.84", "Si2 | 1.73 -1.00 2.16 | 0.01 -0.01 0.00 | 0.00 0.00 | 2.84 2.84", "Si3 | -1.73 -1.00 2.15 | -0.01 -0.01 0.00 | 0.00 0.00 | 2.84 2.83", "Si4 | 0.00 -1.89 -2.99 | -0.01 0.01 0.02 | 0.00 0.02 | 2.83 2.86", "Si5 | -1.64 0.94 -2.99 | 0.01 -0.01 0.02 | 0.00 0.02 | 2.83 2.86"]}, "curves_in_HSE06": {"columns": "x | Q in u½Å | the cell's energy in eV above its own minimum, of S_C–V_Si(+3) | of S_C–V_Si(+2). Brackets mark a point that the curve leaves out, as one charge's electrons are changing their state there or before it, and a dash one that wasn't obtained.", "points": ["-2.51 | -3.02 | 2.615 | –", "-1.87 | -2.25 | 1.411 | –", "-1.24 | -1.49 | 0.609 | –", "-0.61 | -0.74 | 0.145 | (0.832)", "0.00 | 0.00 | 0.000 | 0.363", "0.25 | 0.30 | 0.023 | 0.205", "0.50 | 0.60 | 0.092 | 0.091", "0.75 | 0.90 | 0.206 | 0.023", "1.00 | 1.20 | 0.363 | 0.000", "1.62 | 1.95 | 0.926 | 0.141", "2.28 | 2.74 | 1.782 | 0.600", "2.95 | 3.55 | 2.907 | 1.399", "3.66 | 4.41 | 4.342 | 2.599"]}, "host_crystal": {"primitive_cell_Å": ["3.0779 0.0000 0.0000", "-1.5390 2.6655 0.0000", "0.0000 0.0000 10.0772"], "supercell_matrix": [[0, 4, 0], [2, -1, -1], [-5, -2, 0]], "nearest_image_Å": 12.3, "means_over_directions_in_r²SCAN": {"optical_permittivity": 6.64, "static_permittivity": 10.0, "mean_longitudinal_optical_phonon_meV": 121}, "masses_of_one_band_and_valley_in_HSE06": {"electron": {"density_of_states": 0.35, "harmonic_mean": 0.34}, "hole": {"density_of_states": 1.6, "harmonic_mean": 0.68}}}, "run_times": ["HSE06 relaxation and search for lower electronic states in our DFT code, 3 runs (160 atoms): 22 to 42 s each on one H100.", "HSE06 in our DFT code: both charges' relaxations, the points of both curves, and the searches for lower electronic states (160 atoms): 189 s on one H100.", "HSE06 relaxation of the perfect supercell, and band edges in the primitive cell, in our DFT code (160 atoms): 12 s on one H200.", "HSE06 electron–phonon couplings with the band edges in our DFT code (160 atoms): 111 s on one H100.", "DD-r²SCAN in our DFT code: both charges' relaxations, the points of both curves, and the searches for lower electronic states (160 atoms): 224 s on one H100.", "DD-r²SCAN relaxation of the perfect supercell, and band edges in the primitive cell, in our DFT code (160 atoms): 15 s on one H100.", "HISS in our DFT code: both charges' relaxations, the points of both curves, and the searches for lower electronic states (160 atoms): 267 s on one H100.", "HISS relaxation of the perfect supercell, and band edges in the primitive cell, in our DFT code (160 atoms): 33 s on one H200.", "r²SCAN in our DFT code: both charges' relaxations, the points of both curves, and the searches for lower electronic states (160 atoms): 1,151 s on 32 vCPUs (AMD EPYC 9755).", "r²SCAN relaxation of the perfect supercell, and band edges in the primitive cell, in our DFT code (160 atoms): 17 s on 32 vCPUs (AMD EPYC)."]}